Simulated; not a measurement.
{"formula": "C16H12O5", "space_group": "P-1", "property": "refractive index and optical absorption", "method": {"name": "r²SCAN+rVV10 by independent particles, moved to HSE06's gap, without excitons, local fields, phonons or spin–orbit coupling", "program": "dft", "known_error": "In our tests on three crystals of molecules or rare-gas atoms the refractive index was 6 to 9% too high, partly because their relaxed cells are denser than the measured ones."}, "notes": ["Local fields, which are strong in a molecule or a molecular ion, would lower the index most along its bonds, and can halve the birefringence, though they hardly changed a carbonate's.", "The onsets rest on HSE06's gap, which is too narrow in such crystals, and leave out excitons, which lower a real edge and so take back much of that error, or reverse it. In our two tests, that gap lay 0.3 and 0.4 eV above the measured edge of absorption.", "Coordinates of k are in the reciprocal axes of the conventional cell."], "caution": "The crystal's structure or ground state is in some doubt; see the notes after the results.", "structure": {"cell": {"a": 7.224, "b": 7.967, "c": 11.444, "alpha": 96.71, "beta": 93.18, "gamma": 117.13}, "sites": [["C", "2i", 0.0019, 0.2206, 0.4724], ["C", "2i", 0.1886, 0.1642, 0.2461], ["C", "2i", 0.1973, 0.1639, 0.1248], ["C", "2i", 0.2009, 0.3262, 0.3169], ["C", "2i", 0.223, 0.3216, 0.0745], ["C", "2i", 0.2237, 0.4851, 0.2661], ["C", "2i", 0.2435, 0.3112, 0.9462], ["C", "2i", 0.2358, 0.4871, 0.1436], ["C", "2i", 0.2622, 0.4742, 0.89], ["C", "2i", 0.2548, 0.6488, 0.0868], ["C", "2i", 0.275, 0.4665, 0.7687], ["C", "2i", 0.2722, 0.6371, 0.9577], ["C", "2i", 0.2997, 0.6202, 0.7141], ["C", "2i", 0.2996, 0.7923, 0.9023], ["C", "2i", 0.3128, 0.7835, 0.7815], ["C", "2i", 0.4403, 0.7835, 0.3796], ["H", "2i", 0.0735, 0.9229, 0.5795], ["H", "2i", 0.0955, 0.7089, 0.5374], ["H", "2i", 0.0273, 0.2116, 0.5653], ["H", "2i", 0.1891, 0.0405, 0.0695], ["H", "2i", 0.1899, 0.9234, 0.2435], ["H", "2i", 0.2664, 0.3382, 0.7194], ["H", "2i", 0.3105, 0.6123, 0.6195], ["H", "2i", 0.3105, 0.9201, 0.9531], ["H", "2i", 0.3338, 0.9059, 0.7407], ["H", "2i", 0.4252, 0.9086, 0.4159], ["H", "2i", 0.4679, 0.1841, 0.695], ["H", "2i", 0.5164, 0.7412, 0.4475], ["O", "2i", 0.1765, 0.0199, 0.2998], ["O", "2i", 0.204, 0.334, 0.4363], ["O", "2i", 0.251, 0.1744, 0.8892], ["O", "2i", 0.2314, 0.6348, 0.3402], ["O", "2i", 0.2536, 0.7929, 0.1395]], "relaxed_in": "r²SCAN+rVV10", "starting_structure": "a measured one from the Crystallography Open Database"}, "values": {"refractive_index_at_long_wavelengths": 1.95, "electronic_permittivity": 3.8, "refractive_index_at_589_nm": 2.11, "refractive_index_at_589_nm_by_polarisation": {"nearly perpendicular to the bc plane": 1.59, "at 36° from c": 2.23, "at 29° from b": 2.42}, "birefringence_at_long_wavelengths": 0.612, "birefringence_at_589_nm": 0.826, "abbe_number": null, "onset_of_direct_absorption_at_1_per_μm_eV": 2.66, "onset_above_band_gap_eV": 0.3, "onset_of_direct_absorption_at_10_per_μm_eV": 2.82, "direct_absorption_at_589_nm_per_μm": 0, "efficiency_of_an_ideal_solar_cell_0.5_μm_thick_by_direct_absorption_percent": 9.5}, "ground_state": {"method": "r²SCAN+rVV10", "program": "dft", "energy_above_hull_meV_per_atom": 257, "magnetic_order": "none"}, "notes_on_the_results": {"notes": ["Every transition is moved up by 0.68 eV, which makes the least direct gap 2.37 eV, as in HSE06. That is also its band gap.", "The transition across r²SCAN+rVV10's least direct gap, at the zone-boundary point k = (0, 0, 0.5), is forbidden or nearly so: its Kane energy 2|p|²/m is under 0.01 eV. The first transition at that point whose mean Kane energy is 1 eV or more lies 1.85 eV higher.", "Some polarisation reaches 1 per μm at 2.65 eV, and at 2.82 eV all of them do, a spread of 0.17 eV. The first polarisation lies along b and the last at 44° from a, 90° apart.", "Up to 9 eV, the mean ε₂, smoothed by 0.1 eV, has 5 peaks, of which the lowest in energy and the most prominent are 2.7 at 3.1 eV, 5.9 at 4.3 eV, 2.8 at 5.2 eV and 1.5 at 7.7 eV.", "The mean index rises by 0.2362 from 656 to 486 nm, for an Abbe number of 4.7, which doesn't count, since the crystal absorbs at or near those wavelengths.", "Sunlight (AM1.5G) offers 8.0 mA/cm² above the band gap of 2.37 eV, of which a film 500 nm thick on a mirror, with no reflection at its front, absorbs 5.0. With only the radiative loss of a perfect absorber with that gap, a film's efficiency would be 9.5%.", "The remaining notes are on the crystal's structure and ground state.", "Its volume ends 8% smaller than in the measured structure from which it began. The calculation leaves out thermal and zero-point expansion.", "In our tests on crystals of molecules, so narrow a gap in r²SCAN+rVV10 was typically 25 to 40% narrower than HSE06's, which may itself be too narrow."]}, "run_times": {"this_property": ["HSE06 single point with band energies (66 atoms, 18 k-points, bands at 6 k-points): 48 s on 32 vCPUs (Intel Xeon).", "r²SCAN+rVV10 single point with independent-particle optics (66 atoms, 40 k-points, 254 bands, k·p interpolation between the k-points): 98 s on 16 vCPUs (Intel Xeon).", "r²SCAN+rVV10 single point with independent-particle optics (66 atoms, 40 k-points, 1 k-point for the optics, 83 empty bands): 69 s on 16 vCPUs (Intel Xeon).", "Together these used 70 vCPU-minutes."]}}